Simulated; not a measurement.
{"formula": "ZrH2I2Br2", "space_group": "C2/m", "property": "Bader charges", "method": {"name": "r²SCAN+rVV10, with Bader's analysis of the density", "program": "our DFT code", "known_error": "In our tests on over 100 crystals, our DFT code's and VASP's mean charges of an element differed by 0.01 e in the median, and by about 0.3 e at most, in perchlorates, where our DFT code's match a calculation with all the electrons."}, "notes": ["A Bader charge is not an oxidation state: in a salt it's usually smaller, and in an alloy it also counts how the atoms share the space.", "Our own script averages the atoms' charges, and gives any maximum of the density on a bond between two like atoms of a non-metal or metalloid to those atoms.", "The values leave out spin–orbit coupling.", "The remaining notes are on the crystal's structure and ground state.", "The gap of a halide in r²SCAN+rVV10 is typically 25 to 35% too narrow, by our tests.", "With spin–orbit coupling a gap in r²SCAN+rVV10 is usually too narrow, so it needn't be nearer the real one than the gap without."], "values": {"mean_charges_e": {"Zr": 2.12, "H": -0.01, "I": -0.49, "Br": -0.56}, "mean_basin_volumes_Å3": {"Zr": 13.7, "H": 9.4, "I": 44.8, "Br": 38.5}}, "structure": {"cell": {"a": 13.634, "b": 4.095, "c": 9.535, "beta": 131.55}, "sites": [["Zr", "2a", 0, 0, 0], ["H", "4i", 0.0349, 0, 0.5215], ["I", "4i", 0.432, 0, 0.142], ["Br", "4i", 0.2341, 0, 0.3113]], "relaxed_in": "r²SCAN+rVV10", "starting_structure": "a calculated one from the Alexandria database"}, "ground_state": {"method": "r²SCAN+rVV10", "program": "our DFT code", "energy_above_hull_meV_per_atom": 47, "magnetic_order": "none"}, "run_times": {"this_property": ["Our DFT code, r²SCAN+rVV10 single point with Bader charges (7 atoms, 192 k-points): 31 s on 4 vCPUs (Intel Xeon)."]}}